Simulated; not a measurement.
{"series": "Guests put into the same voids of amorphous NbN, in which only the guest changes", "guest": "K", "host": "amorphous NbN", "what": "One extra K atom, put in turn into each cell's roomiest void and the roomiest that lies 4.5 Å or more from that, and the lowest way that was found out of the place in which it comes to rest. That can be the site of a host atom, which it has pushed away. These are single hops, often uphill or with neighbours moving too, and not a path across the film.", "method": "Plane-wave PAW DFT in our DFT code, in neutral cells at the host's own lattice, with a Gaussian smearing of 0.1 eV and no vibrational terms. r²SCAN relaxed the atoms to about 0.025 eV/Å, and ran climbing-image elastic bands to 0.06, at the one k-point (¼, ¼, ¼) and without the program's default test that a top has only one unstable direction. Its energies are single points with a search for lower electronic states, on a shifted 2×2×2 mesh, with a smooth cutoff centred on 510 eV, and are extrapolated to no smearing. PBEsol and RPBE have the same structures, scaled to the host's volume in that functional, with no relaxation or search of their own, so a very low barrier can come out negative. They start from r²SCAN's state, or for a foreign guest from V to Ni afresh, with a moment on it.", "search": "The learned potential PET-MAD-S 1.6 let the guest fall, up to six times, to any lower state that it found within 2 Å or behind a barrier under 0.3 eV. It then pulled it in up to 16 directions until it rested in a well 2 Å or more away, and relaxed up to six of those paths. r²SCAN ran up to four of the lowest. From r²SCAN's start, another learned potential then made bands to up to 32 points around the guest, and r²SCAN ran up to three of the lowest. Where r²SCAN met a lower start, both searches proposed again from there, for up to six rounds in all. r²SCAN's lowest band from the last start that moves the guest 1.8 Å or more is given, with any that ends in a well preferred.", "definitions": "The solution energy is the cell's with the guest, less the host's and that of an atom of the guest's element. Where the host relaxed to a lower state once the guest was taken out, that state is the reference (host_settled_by_eV). The barrier is the path's top over its start, and the top over the element is the sum of those two. Any settling of the glass along the path counts in its top and end. An element's reference is its crystal, relaxed in each functional: body-centred cubic K. A rate is (kT/h) exp(−barrier/kT), with that prefactor assumed, for a guest that is already at the start. It ignores the hop back, and so is no rate of diffusion. Neighbours lie within 0.45 Å of the sum of the two covalent radii. Charges and volumes are Bader's, and are null where the program warned of unstable basins at or beside the guest, and for Be, whose charges proved erratic. Moments are Hirshfeld's, and in a host that is otherwise no magnet a small one on the cell alone may be an artefact. atoms_near lists those within 3.6 Å of the guest, by their x, y and z from it in Å. band is at the one k-point, and gives each image's distance of the guest from its start in Å, and its energy in eV. Of the other bands, an unfinished one was usually stopped as too high, so its top is no saddle, and one to no well ends under 0.05 eV below its top. band's_warnings are the program's own codes. estimated_change_at_a_relaxed_volume_eV comes from the pressures and the bulk modulus, and isn't included in any value.", "lab_check": "This missed its check. It rests on three loose measurements of Cu's activation energy, with a mark of 25% on average. The last probably includes the energy of solution, and our mean top over the element is 58% under it. We found no value that we could use for amorphous Ta–N, Ta–Si–N, Ti–Si–N, W–N or a carbide. In 32 scored cases in metallic glasses the same barrier was on average 53% off, and too low in all. So these single hops' barriers and rates shouldn't be taken for those of long-range diffusion. No solution energy was checked.", "known_errors": "Sites differ, so in nitrides and carbides a case's mean solution energy has a standard error of about 0.24 eV (34% of its typical size), and its mean barrier one of 0.23 eV (18%). In other hosts those are 0.16 eV (26%) and 0.18 eV (16%). A missed path leaves a barrier too high, and a missed site leaves a solution energy too high and usually its barrier too low. A settling of the glass that no run exposed counts as binding, and leaves a solution energy too low. The later rounds of the search lowered the first round's top by over 0.1 eV in 161 of 791 voids. In 5% of hops the motion across the top is chiefly the host's, so the barrier of the guest's own step may differ. In 15 cases, a search twice as hard from another seed moved 90 solution energies by a mean of 0.24 eV (31% of their mean size): 22 down and 14 up by over 0.1 eV, and at worst by 2.0. It moved 88 barriers by a mean of 0.29 eV (22% of their mean size): 22 down and 24 up by over 0.1 eV, and at worst by 2.5. It moved those 15 cases' mean barriers by a mean of 0.16 eV (12% of their mean size). Going from the one k-point to the mesh moved 1309 barriers of voids and vacancies by a mean of 0.05 eV (5% of their mean size), and a 3×3×3 mesh then moved 16 voids' barriers by a mean of 0.02 eV (1% of their mean size). VASP's r²SCAN, on the same structures, differed from 23 barriers by a mean of 0.005 eV (0.5% of their mean size). The test of a top's order left 13 voids' barriers unchanged, 12 of them in metallic glasses. Three more, in trial cells of nitrides, gave no comparison, as the repeat found a lower start. No larger cell was tried.", "the_host": {"cells": "3 periodic cells with no surface, chosen from four or five for a low energy and no strong Bragg peak, though so small a cell can be partly ordered or demixed. Learned potentials quenched them from the melt (NEP89, under 1 GPa, at about 100 K/ps; PET-MAD-S 1.6 at about 200 K/ps), with springs to keep hot anions from pairing. The learned PET-MAD-S 1.6 annealed each briefly and kept whichever of 500 or more local disturbances, swaps of unlike atoms among them, lowered it, and r²SCAN relaxed it to about zero stress. Such a glass can still settle further, and a deposited film can be more porous, less pure or crystalline.", "atoms_in_a_cell": {"N": 56, "Nb": 56}, "in_r²SCAN_without_spin": {"density_g_cm3": 7.47, "one_cell's_rough_bulk_modulus_GPa": 240, "states_at_the_Fermi_level_per_eV_and_atom": 0.36, "mean_Bader_charges_e": {"N": -1.64, "Nb": 1.64}}}, "over_the_voids": {"solution_energy_eV": {"count": 6, "mean": {"r²SCAN": 2.17, "PBEsol": 2.05, "RPBE": 2.68}, "r²SCAN's_standard_error": 0.61, "methods'_agreement_beyond_0.05_eV": {"on_each_member's_sign": {"agree": 6, "disagree": 0}, "on_each_pair's_order": {"agree": 14, "disagree": 0, "too_close_to_tell": 1}}}, "barrier_eV": {"count": 6, "mean": {"r²SCAN": 3.65, "PBEsol": 3.62, "RPBE": 3.32}, "r²SCAN's_range": [1.91, 4.9], "r²SCAN's_standard_error": 0.49, "methods'_agreement_beyond_0.05_eV": {"on_each_member's_sign": {"agree": 6, "disagree": 0}, "on_each_pair's_order": {"agree": 15, "disagree": 0}}}, "top_over_the_element_eV": {"count": 6, "mean": {"r²SCAN": 5.82, "PBEsol": 5.67, "RPBE": 6.0}, "r²SCAN's_range": [4.3, 8.29], "r²SCAN's_standard_error": 0.6, "methods'_agreement_beyond_0.05_eV": {"on_each_member's_sign": {"agree": 6, "disagree": 0}, "on_each_pair's_order": {"agree": 15, "disagree": 0}}}}, "voids": [{"cell": 1, "barrier_eV": {"r²SCAN": 4.54, "PBEsol": 4.35, "RPBE": 4.25}, "end_over_start_eV": {"r²SCAN": 3.13, "PBEsol": 2.98, "RPBE": 2.95}, "log10_of_the_hop's_rate_per_s": {"100 °C": {"r²SCAN": -48.4, "PBEsol": -45.8, "RPBE": -44.5, "spread": 3.9}, "400 °C": {"r²SCAN": -20.8, "PBEsol": -19.4, "RPBE": -18.6, "spread": 2.2}}, "in_r²SCAN": {"start's_distance_from_the_void_Å": 1.4, "at_the_start": {"neighbours": {"N": {"count": 7, "shortest_Å": 2.45, "mean_Å": 2.78}, "Nb": {"count": 13, "shortest_Å": 2.72, "mean_Å": 3.4}}, "charge_e": 0.65, "volume_Å³": 14.3, "moment_μB": 0.0}, "host_atoms_displaced_over_1_Å_at_the_start": {"N": 3, "Nb": 1}, "rise_in_the_cell's_pressure_on_insertion_GPa": 2.63, "estimated_change_at_a_relaxed_volume_eV": {"solution_energy": -0.13, "barrier": -0.1}, "at_the_top": {"neighbours": {"N": {"count": 7, "shortest_Å": 2.45, "mean_Å": 2.72}, "Nb": {"count": 10, "shortest_Å": 2.46, "mean_Å": 3.25}}, "charge_e": 0.55, "volume_Å³": 13.3, "moment_μB": 0.0}, "moving_most_across_the_top": "the guest", "at_the_end": {"neighbours": {"N": {"count": 7, "shortest_Å": 2.42, "mean_Å": 2.69}, "Nb": {"count": 13, "shortest_Å": 2.55, "mean_Å": 3.37}}, "charge_e": 0.61, "volume_Å³": 13.0, "moment_μB": 0.0}, "jump_Å": 3.55, "neighbours_left_behind": 15, "other_atoms_that_moved_over_1_Å": ["Nb 1.7", "N 1.1", "Nb 1.1"], "band": [[0.0, 0.0], [0.2, 0.11], [0.2, 0.66], [0.3, 1.59], [0.8, 2.63], [1.5, 4.11], [2.1, 4.53], [2.8, 4.26], [3.4, 3.52], [3.6, 3.28], [3.5, 2.88]], "moved_with_spin": false, "rise_in_the_cell's_pressure_from_start_to_top_GPa": 0.91}}, {"cell": 1, "barrier_eV": {"PBEsol": 2.65, "RPBE": 2.17}, "end_over_start_eV": {"PBEsol": 2.05, "RPBE": 1.57}, "log10_of_the_hop's_rate_per_s": {"100 °C": {"r²SCAN": -20.0, "PBEsol": -22.9, "RPBE": -16.4, "spread": 6.5}, "400 °C": {"r²SCAN": -5.1, "PBEsol": -6.7, "RPBE": -3.1, "spread": 3.6}}, "in_r²SCAN": {"start's_distance_from_the_void_Å": 0.8, "at_the_start": {"neighbours": {"N": {"count": 7, "shortest_Å": 2.45, "mean_Å": 2.62}, "Nb": {"count": 11, "shortest_Å": 2.78, "mean_Å": 3.14}}, "charge_e": 0.58, "volume_Å³": 12.6, "moment_μB": 0.0, "atoms_near": "N 1.02 -2.22 0.20; N -0.54 1.86 1.52; N -1.58 1.02 -1.61; N 1.12 0.31 -2.24; N -0.72 -1.68 -1.87; Nb -1.05 -2.55 0.33; Nb 2.54 1.00 -0.78; N -2.64 -0.91 0.58; Nb 1.11 0.86 2.55; Nb 1.41 -1.86 -1.76; N -0.71 -1.70 2.29; Nb -1.93 0.31 2.22; Nb -2.01 2.40 -0.08; Nb 0.10 2.29 -2.22; Nb -2.68 -0.68 -1.61; Nb 0.86 3.27 0.63; N 2.56 2.00 1.15; Nb 1.40 -2.28 2.23"}, "host_atoms_displaced_over_1_Å_at_the_start": {"N": 1}, "rise_in_the_cell's_pressure_on_insertion_GPa": 3.83, "estimated_change_at_a_relaxed_volume_eV": {"solution_energy": -0.26, "barrier": -0.24}, "at_the_top": {"neighbours": {"N": {"count": 7, "shortest_Å": 2.36, "mean_Å": 2.69}, "Nb": {"count": 12, "shortest_Å": 2.83, "mean_Å": 3.36}}, "charge_e": 0.64, "volume_Å³": 13.4, "moment_μB": 0.0}, "moving_most_across_the_top": "the guest", "at_the_end": {"neighbours": {"N": {"count": 7, "shortest_Å": 2.35, "mean_Å": 2.69}, "Nb": {"count": 13, "shortest_Å": 2.78, "mean_Å": 3.47}}, "charge_e": 0.67, "volume_Å³": 13.8, "moment_μB": 0.0}, "jump_Å": 1.91, "neighbours_left_behind": 6, "other_atoms_that_moved_over_1_Å": ["Nb 1.9", "N 1.3"], "band": [[0.0, 0.0], [0.1, 0.15], [0.2, 0.71], [0.4, 2.03], [0.6, 2.4], [0.8, 2.45], [1.1, 2.42], [1.4, 2.22], [1.6, 2.05], [1.9, 1.96]], "other_bands'_tops_eV": ["3.62 (unfinished)", "3.78 (unfinished)", "4.66 (unfinished)"], "moved_with_spin": false, "rise_in_the_cell's_pressure_from_start_to_top_GPa": 1.53}}, {"cell": 2, "solution_energy_eV": {"r²SCAN": 0.8, "PBEsol": 0.57, "RPBE": 1.25}, "barrier_eV": {"r²SCAN": 3.81, "PBEsol": 3.91, "RPBE": 3.63}, "top_over_the_element_eV": {"r²SCAN": 4.61, "PBEsol": 4.48, "RPBE": 4.88}, "end_over_start_eV": {"r²SCAN": 3.57, "PBEsol": 3.83, "RPBE": 3.45}, "log10_of_the_hop's_rate_per_s": {"100 °C": {"r²SCAN": -38.5, "PBEsol": -39.9, "RPBE": -36.2, "spread": 3.7}, "400 °C": {"r²SCAN": -15.4, "PBEsol": -16.1, "RPBE": -14.1, "spread": 2.0}}, "in_r²SCAN": {"start's_distance_from_the_void_Å": 0.3, "at_the_start": {"neighbours": {"N": {"count": 7, "shortest_Å": 2.47, "mean_Å": 2.61}, "Nb": {"count": 12, "shortest_Å": 2.89, "mean_Å": 3.38}}, "charge_e": 0.69, "volume_Å³": 13.6, "moment_μB": 0.0, "atoms_near": "N -2.12 0.80 0.96; N 1.57 -1.30 -1.42; N 1.84 -0.21 1.66; N 0.89 2.39 0.33; N -1.34 0.19 -2.20; N -1.32 -2.23 0.13; Nb -0.99 2.58 0.85; N 1.09 1.46 -2.52; Nb 0.05 -2.87 -1.20; Nb 0.34 -0.63 -3.07; Nb 2.67 -1.67 0.34; Nb -2.92 0.93 -1.05; Nb 2.78 1.41 0.89; Nb -2.93 -1.14 1.14; Nb 0.87 -1.49 2.92; N -0.61 -0.27 3.35; Nb 2.81 0.45 -1.95"}, "host_atoms_displaced_over_1_Å_at_the_start": {"Nb": 1}, "rise_in_the_cell's_pressure_on_insertion_GPa": 2.85, "estimated_change_at_a_relaxed_volume_eV": {"solution_energy": -0.14, "barrier": -0.16}, "at_the_top": {"neighbours": {"N": {"count": 6, "shortest_Å": 2.26, "mean_Å": 2.46}, "Nb": {"count": 11, "shortest_Å": 2.62, "mean_Å": 3.31}}, "charge_e": 0.65, "volume_Å³": 13.0, "moment_μB": 0.0}, "moving_most_across_the_top": "the guest", "at_the_end": {"neighbours": {"N": {"count": 6, "shortest_Å": 2.32, "mean_Å": 2.42}, "Nb": {"count": 11, "shortest_Å": 2.66, "mean_Å": 3.25}}, "charge_e": 0.63, "volume_Å³": 12.4, "moment_μB": 0.0}, "jump_Å": 2.12, "neighbours_left_behind": 10, "other_atoms_that_moved_over_1_Å": [], "band": [[0.0, 0.0], [0.2, 0.18], [0.5, 0.87], [1.0, 2.37], [1.4, 3.49], [1.9, 3.78], [2.0, 3.74], [2.1, 3.69]], "moved_with_spin": false, "rise_in_the_cell's_pressure_from_start_to_top_GPa": 1.34}}, {"cell": 2, "doubts": ["Some of these results are doubtful; see the notes after them."], "solution_energy_eV": {"PBEsol": 0.2, "RPBE": 1.04}, "barrier_eV": {"r²SCAN": 4.9, "PBEsol": 4.89, "RPBE": 4.63}, "top_over_the_element_eV": {"r²SCAN": 5.23, "PBEsol": 5.09, "RPBE": 5.66}, "end_over_start_eV": {"r²SCAN": 4.89, "PBEsol": 4.8, "RPBE": 4.63}, "log10_of_the_hop's_rate_per_s": {"100 °C": {"r²SCAN": -53.3, "PBEsol": -53.2, "RPBE": -49.6, "spread": 3.7}, "400 °C": {"r²SCAN": -23.5, "PBEsol": -23.5, "RPBE": -21.5, "spread": 2.0}}, "in_r²SCAN": {"start's_distance_from_the_void_Å": 2.0, "at_the_start": {"neighbours": {"N": {"count": 6, "shortest_Å": 2.5, "mean_Å": 2.8}, "Nb": {"count": 12, "shortest_Å": 2.99, "mean_Å": 3.5}}, "charge_e": 0.73, "volume_Å³": 16.2, "moment_μB": 0.0, "atoms_near": "N -1.41 1.68 -1.20; N -0.71 -1.29 2.29; N 1.72 -2.06 0.55; N -1.53 1.63 1.73; N 1.17 2.59 -0.28; Nb -0.36 -2.84 0.87; N 1.42 0.77 2.72; N 1.98 -0.26 -2.51; Nb 2.58 1.42 -1.45; Nb 2.64 -0.64 1.84; Nb -3.11 1.23 -0.15; Nb -0.69 3.19 0.78; N -0.72 -3.19 -1.14; Nb 3.01 -1.38 -1.04; Nb -1.99 0.78 -2.86"}, "host_atoms_displaced_over_1_Å_at_the_start": {"N": 3, "Nb": 3}, "rise_in_the_cell's_pressure_on_insertion_GPa": 1.61, "estimated_change_at_a_relaxed_volume_eV": {"solution_energy": -0.04, "barrier": -0.28}, "at_the_top": {"neighbours": {"N": {"count": 8, "shortest_Å": 2.36, "mean_Å": 2.76}, "Nb": {"count": 11, "shortest_Å": 2.55, "mean_Å": 3.33}}, "charge_e": 0.65, "volume_Å³": 14.3, "moment_μB": 0.0, "atoms_near": "N -1.67 1.20 -1.15; N 0.84 -2.26 0.51; N 2.20 -0.03 1.23; Nb 0.70 1.22 2.13; N -1.83 -2.02 -0.47; N -1.32 1.85 1.76; N 1.11 2.64 0.54; Nb 0.09 -2.49 -1.53; Nb -2.35 -0.48 -1.78; N -0.22 -0.48 2.98; Nb 2.58 -1.55 -0.35; Nb -0.26 2.67 -1.54; N -0.67 -1.06 -2.93; Nb 1.54 -1.64 2.48; Nb -0.89 -3.20 0.99; Nb -3.01 1.69 0.39"}, "moving_most_across_the_top": "the guest", "at_the_end": {"neighbours": {"N": {"count": 7, "shortest_Å": 2.36, "mean_Å": 2.65}, "Nb": {"count": 11, "shortest_Å": 2.49, "mean_Å": 3.25}}, "charge_e": 0.63, "volume_Å³": 13.6, "moment_μB": 0.0}, "jump_Å": 3.67, "neighbours_left_behind": 13, "other_atoms_that_moved_over_1_Å": ["Nb 2.3", "N 1.4"], "band": [[0.0, 0.0], [0.1, 0.21], [0.1, 1.6], [0.2, 1.74], [0.2, 1.91], [0.2, 1.6], [0.7, 2.31], [1.5, 3.26], [2.4, 4.38], [3.3, 4.94], [3.7, 4.92]], "other_bands'_tops_eV": ["4.94 (to no well)"], "moved_with_spin": false, "rise_in_the_cell's_pressure_from_start_to_top_GPa": 2.74}, "notes_on_the_results": {"doubts": ["The end lies under 0.05 eV below the top, on the band or in the single points, so the guest may fall straight back."]}}, {"cell": 3, "doubts": ["Some of these results are doubtful; see the notes after them."], "solution_energy_eV": {"r²SCAN": 2.38, "PBEsol": 2.35, "RPBE": 2.93}, "end_over_start_eV": {"r²SCAN": 1.27, "PBEsol": 1.15, "RPBE": 0.95}, "log10_of_the_hop's_rate_per_s": {"100 °C": {"r²SCAN": -13.0, "PBEsol": -11.7, "RPBE": -7.0, "spread": 6.0}, "400 °C": {"r²SCAN": -1.2, "PBEsol": -0.5, "RPBE": 2.1, "spread": 3.3}}, "host_settled_by_eV": {"r²SCAN": 0.69}, "in_r²SCAN": {"start's_distance_from_the_void_Å": 0.5, "at_the_start": {"neighbours": {"N": {"count": 7, "shortest_Å": 2.36, "mean_Å": 2.56}, "Nb": {"count": 12, "shortest_Å": 2.71, "mean_Å": 3.31}}, "charge_e": 0.64, "volume_Å³": 12.8, "moment_μB": 0.0}, "host_atoms_displaced_over_1_Å_at_the_start": {"N": 3}, "rise_in_the_cell's_pressure_on_insertion_GPa": 2.51, "estimated_change_at_a_relaxed_volume_eV": {"solution_energy": -0.09, "barrier": -0.21}, "at_the_top": {"neighbours": {"N": {"count": 7, "shortest_Å": 2.36, "mean_Å": 2.65}, "Nb": {"count": 10, "shortest_Å": 2.83, "mean_Å": 3.28}}, "charge_e": 0.67, "volume_Å³": 13.9, "moment_μB": 0.0, "atoms_near": "N 1.66 1.61 0.45; N -2.02 -0.81 1.00; N 1.74 -1.45 -0.84; N -1.32 -1.44 -1.61; N 1.22 0.90 -2.34; Nb 2.69 0.33 -0.81; Nb -1.68 0.90 2.18; Nb -2.82 0.04 -0.77; N 0.18 0.01 2.97; N -2.44 1.83 0.43; Nb -0.61 -0.19 -3.15; N -1.85 1.30 -2.35; Nb 0.53 3.24 0.32; Nb 0.62 -2.67 -1.84; Nb -2.09 -2.68 -0.11; Nb 1.28 1.72 2.71; N -0.52 2.71 2.20; Nb -0.18 -1.98 2.93"}, "moving_most_across_the_top": "the guest", "at_the_end": {"neighbours": {"N": {"count": 7, "shortest_Å": 2.52, "mean_Å": 2.71}, "Nb": {"count": 11, "shortest_Å": 2.93, "mean_Å": 3.38}}, "charge_e": 0.69, "volume_Å³": 14.7, "moment_μB": 0.0}, "jump_Å": 2.21, "neighbours_left_behind": 7, "other_atoms_that_moved_over_1_Å": ["Nb 1.8", "N 1.5"], "band": [[0.0, 0.0], [0.0, 0.21], [0.2, 1.36], [0.2, 1.84], [0.4, 1.88], [0.9, 1.97], [1.5, 1.72], [1.9, 1.47], [2.1, 1.51], [2.2, 1.28], [2.2, 1.33]], "band's_warnings": ["neb_end_point"], "other_bands'_tops_eV": ["3.02", "3.67", "1.21 (to no well)"], "moved_with_spin": false, "rise_in_the_cell's_pressure_from_start_to_top_GPa": 1.85}, "notes_on_the_results": {"doubts": ["The host settled by 0.7 eV around this guest, so its cell is no longer quite the one that other guests met."]}}, {"cell": 3, "took_the_site_of_a_host_atom": "Nb", "solution_energy_eV": {"r²SCAN": 1.77, "PBEsol": 1.65, "RPBE": 2.24}, "barrier_eV": {"r²SCAN": 4.29, "PBEsol": 4.1, "RPBE": 3.76}, "top_over_the_element_eV": {"r²SCAN": 6.07, "PBEsol": 5.75, "RPBE": 6.0}, "end_over_start_eV": {"r²SCAN": 2.78, "PBEsol": 2.69, "RPBE": 2.42}, "log10_of_the_hop's_rate_per_s": {"100 °C": {"r²SCAN": -45.1, "PBEsol": -42.5, "RPBE": -37.9, "spread": 7.2}, "400 °C": {"r²SCAN": -19.0, "PBEsol": -17.6, "RPBE": -15.0, "spread": 4.0}}, "in_r²SCAN": {"start's_distance_from_the_void_Å": 2.1, "at_the_start": {"neighbours": {"N": {"count": 7, "shortest_Å": 2.52, "mean_Å": 2.79}, "Nb": {"count": 12, "shortest_Å": 2.78, "mean_Å": 3.44}}, "charge_e": 0.69, "volume_Å³": 15.0, "moment_μB": 0.0, "atoms_near": "N 0.05 2.42 0.70; N 1.16 1.14 -2.08; N 2.67 0.59 0.21; Nb 0.44 -1.55 2.27; N -0.25 -2.70 0.67; N -2.09 1.70 -0.85; N 0.51 0.59 2.87; N -2.95 -0.48 0.33; Nb -0.31 2.55 -1.61; Nb -2.46 -0.29 -1.77; N -0.78 -1.58 -2.70; Nb 2.11 1.75 1.85; Nb -2.26 -2.25 1.00; Nb -0.71 -3.08 -1.34; N -1.52 -1.29 2.82; Nb 2.99 0.06 -1.75; Nb 0.43 -0.15 -3.52; Nb 3.20 -1.26 1.00"}, "host_atoms_displaced_over_1_Å_at_the_start": {"N": 6, "Nb": 2}, "rise_in_the_cell's_pressure_on_insertion_GPa": 2.09, "estimated_change_at_a_relaxed_volume_eV": {"solution_energy": -0.09, "barrier": -0.31}, "at_the_top": {"neighbours": {"N": {"count": 7, "shortest_Å": 2.34, "mean_Å": 2.73}, "Nb": {"count": 8, "shortest_Å": 2.71, "mean_Å": 3.07}}, "charge_e": 0.64, "volume_Å³": 14.2, "moment_μB": 0.0, "atoms_near": "N -1.97 -0.28 1.23; N 0.61 0.56 -2.32; N -0.81 -2.14 -1.23; Nb 1.57 1.01 1.96; N 0.38 -0.56 2.65; Nb 2.18 -0.68 -1.65; Nb -2.51 -1.14 -0.61; N 2.83 0.51 -0.13; Nb 1.59 2.13 -1.15; N 1.16 2.67 0.77; N -2.29 0.41 -1.99; Nb -1.16 -1.98 2.22; Nb -1.29 0.90 2.80; Nb -0.70 -1.03 -3.04; N -0.34 3.00 -1.38"}, "moving_most_across_the_top": "the guest", "at_the_end": {"neighbours": {"N": {"count": 7, "shortest_Å": 2.63, "mean_Å": 2.78}, "Nb": {"count": 10, "shortest_Å": 2.9, "mean_Å": 3.34}}, "charge_e": 0.69, "volume_Å³": 15.1, "moment_μB": 0.0}, "jump_Å": 4.06, "neighbours_left_behind": 13, "other_atoms_that_moved_over_1_Å": ["Nb 1.6", "N 1.3", "Nb 1.3"], "band": [[0.0, 0.0], [0.1, 0.6], [0.1, 1.44], [0.3, 1.31], [0.9, 2.04], [1.4, 2.63], [2.1, 3.71], [2.8, 4.23], [3.5, 3.75], [4.0, 3.06], [4.1, 2.93]], "other_bands'_tops_eV": ["4.27"], "moved_with_spin": false, "rise_in_the_cell's_pressure_from_start_to_top_GPa": 2.57}}], "run_times": ["a search for paths on the learned potential PET-MAD-S 1.6 (113 atoms): 4,211 s on 16 vCPUs (AMD EPYC).", "r²SCAN relaxations and elastic bands in our DFT code, for a guest in a void, 12 runs (113 atoms): 19 to 98 s each on one H100.", "searches for saddles and their ends with a learned potential, and not DFT, 7 runs (113 atoms): 5 to 83 s each on one shared H100.", "searches for lower electronic states, and single points in r²SCAN, PBEsol and RPBE, in our DFT code, 7 runs (112 to 113 atoms): 29 to 98 s each on one H100.", "a search for paths on the learned potential PET-MAD-S 1.6, 3 runs (113 atoms): 1,383 to 1,751 s each on 4 vCPUs (AMD EPYC, Intel Xeon).", "r²SCAN relaxation of an element's crystal in our DFT code (1 atoms): 8 s on 8 vCPUs (AMD EPYC).", "PBEsol relaxation of an element's crystal in our DFT code (1 atoms): 7 s on 8 vCPUs (AMD EPYC).", "RPBE relaxation of an element's crystal in our DFT code (1 atoms): 8 s on 8 vCPUs (AMD EPYC).", "searches for lower electronic states, and single points in r²SCAN, PBEsol and RPBE, in our DFT code, 3 runs (112 atoms): 28 to 33 s each on one H200."]}